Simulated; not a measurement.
{"formula": "YPd3Ge2", "space_group": "P6_3/mmc", "property": "orbital make-up of the electronic states", "method": {"name": "r²SCAN, with Löwdin's projections of the states", "program": "our DFT code", "known_error": "In our tests on 61 crystals, our DFT code and VASP agreed within 0.05 eV on a centre and 1 point on a share nine times in ten, but another choice of orbitals often changes a share by 10 to 60% of itself, and typically moves a centre by 0.1 eV, or by 0.3 for an early metal's d and 0.7 for a metal's p."}, "notes": ["Our DFT code projects the states on free atoms' orbitals, made orthogonal by Löwdin's method, and our own script averages over energy, so counts and shares are approximate.", "A shell's centre is the mean energy of the middle 80% of its filled states, over all its element's atoms, and its marks are the means around their 10% and 90% points. Its count includes its share of the bonds, so a formally empty shell has one too.", "Energies are from the Fermi level, and states are counted down to −12 eV, or −17 for Y 4d, Ge 4s and Ge 4p. A shell may have gaps between its marks, so its centre is a mean and needn't be a level. Weight in a distant band can pull a mark far out, and the centre too.", "Densities of states are of both spins, and are converged to about 5%, except beside narrow peaks and in dips. Those at the Fermi level are averaged over about 0.1 eV, so beside a steep edge they take in its tail.", "The rest of the states lies in shells that aren't named, such as most elements' outer s, or in no orbital, as between the atoms. Most metals' empty p shells aren't projected on, so their neighbours' counts and shares take in part of that weight.", "The d shell of Y is wide enough to take in part of the neighbours' states, so its weight in the filled states and at the Fermi level can be too high."], "caution": "The crystal's structure or ground state is in some doubt; see the notes after the results.", "values": {"filled_shells": {"Y 4d": {"electrons_per_atom": 2.0, "centre_eV": -2.64, "lower_mark_eV": -7.6, "upper_mark_eV": -0.4}, "Pd 4d": {"electrons_per_atom": 9.3, "centre_eV": -3.51, "lower_mark_eV": -5.3, "upper_mark_eV": -1.8}, "Ge 4s": {"electrons_per_atom": 1.4, "centre_eV": -9.14, "lower_mark_eV": -10.4, "upper_mark_eV": -3.1}, "Ge 4p": {"electrons_per_atom": 2.9, "centre_eV": -3.51, "lower_mark_eV": -5.8, "upper_mark_eV": -0.7}}, "states_at_the_fermi_level_per_eV_per_atom": 0.42, "mean_states_per_eV_per_atom_in_ranges_from_the_fermi_level": {"−1.5 to 0 eV": 0.48, "−0.3 to 0 eV": 0.37, "0 to 0.3 eV": 0.47, "0 to 1.5 eV": 0.42}, "shares_at_the_fermi_level_percent": {"Ge 4p": 33, "Pd 4d": 31, "Y 4d": 24, "Ge 4s": 4, "the rest": 8}, "states_at_the_fermi_level_per_eV_per_atom_of_its_element": {"Y 4d": 0.6, "Pd 4d": 0.26, "Ge 4s": 0.044, "Ge 4p": 0.42}}, "structure": {"cell": {"a": 4.306, "c": 13.038}, "sites": [["Y", "2b", 0, 0, 0.25], ["Pd", "2a", 0, 0, 0], ["Pd", "4f", "1/3", "2/3", 0.0917], ["Ge", "4f", "1/3", "2/3", 0.6119]], "relaxed_in": "r²SCAN", "starting_structure": "a calculated one from the Alexandria database"}, "ground_state": {"method": "r²SCAN", "program": "our DFT code", "energy_above_hull_meV_per_atom": 60, "magnetic_order": "none"}, "notes_on_the_results": {"notes": ["Within 1.5 eV of the Fermi level the density of states, per eV and atom and averaged over about 0.1 eV, is highest (0.57) at −1.10 eV. Within 1.5 eV of the Fermi level it is lowest (0.34) at the upper end of that range.", "The remaining notes are on the crystal's structure and ground state.", "The crystal lies 60 meV per atom above another structure of this formula, one from Alexandria in space group C2/m."]}, "run_times": {"this_property": ["Our DFT code, r²SCAN single point with density of states (12 atoms, 300 k-points, 1,620-point k-mesh for the density of states): 32 s on 16 vCPUs (Intel Xeon)."]}}